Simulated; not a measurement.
{"step": "cyclo[CH2CH2CH2CHCH2CH2CHCH]* → cod* + H*", "abbreviations": {"cod": "1,5-cyclooctadiene, C8H12"}, "face": "Rh(211)", "about": "Part of a network of reactions for the thermal atomic layer deposition of Rh on itself. The slab was cut from the crystal at rev-vdW-DF2's lattice (a = 3.811 Å), and is 8.4 Å thick, with its lowest 50% of atoms held. It has (111) terraces three atoms wide, between (100) steps. In rev-vdW-DF2's tests of this slab with Cl, CO and an adatom, a finer k-mesh than the energies' moved an energy of adsorption by up to 0.02 eV (1.3%), a wider cell (where the site was the same) by 0.006 eV (0.4%), and more held layers by 0.03 eV (1.7%), where the percentages are of those energies' mean size. The clean slab has no moment in rev-vdW-DF2, but r²SCAN+rVV10 has a magnetic state that is 2 meV an atom lower, which isn't used.", "method": "Plane-wave PAW DFT in our DFT code. rev-vdW-DF2 made the structures and vibrations, from starts that learned potentials proposed, and r²SCAN+rVV10, optB88-vdW and RPBE are single points on those structures. optB88-vdW is close kin to rev-vdW-DF2, so their agreement shows little, and RPBE has no dispersion, so it binds large fragments too weakly. A star marks what is adsorbed. Each fragment is alone in its cell on a clean face, where a film that grows is crowded and rough. Energies are electronic, with no zero-point energy unless they say so. The slab is Rh72, with its lowest 36 atoms held, in a cell of 1.07 nm² by 25 Å, with a dipole correction. Its k-mesh is 2×2 shifted for structures and 3×3 for energies, which are extrapolated from a Gaussian smearing of 0.2 eV. Each energy had a search for lower electronic states. rev-vdW-DF2's also tested for a magnet, and the other methods have spin only where it found one. Wavenumbers are with the slab held still, so by the reduced mass the stretch of a bond to one of its atoms is too low, by up to about half where that atom is much the lighter. Reactants and products are each at their lowest found, and apart, from runs that aren't among those timed here. Atoms count as bonded within 1.22 times the sum of their covalent radii plus 0.1 Å, and hollows of different stacking aren't told apart.", "search": "The learned potential PET-MAD began 18 scans and 40 guesses with the bonds half made, and refined the lowest, which it also tried at 24 other places. Another learned potential climbed from 32 copies of the lowest tops. DFT tried 3 of the lowest paths, and a lower one may exist. Moves between sites and conformers are taken to be faster than the step. One calculator jumped between all these structures, which is the likely cause of any warning on its trajectory's energy.", "known_errors": ["Against 15 barriers of small molecules on Ru, Rh, Ir and NiAl, derived from measurements (three are those of functionals that match molecular beams, one of them RPBE), the mean absolute error was 0.41 eV (46% of the mean size) in rev-vdW-DF2, 0.50 (55%) in r²SCAN+rVV10, 0.35 (39%) in optB88-vdW and 0.16 (18%) in RPBE. On average rev-vdW-DF2 put the 7 from the gas 0.56 eV (77%) too low, the 5 splittings on the surface 0.29 eV (31%) too low and the 3 recombinations 0.28 eV (22%) too high. In rev-vdW-DF2, 29 differences between them of over 0.2 eV (0.87 on average) were 58% off, and 86% had the right sign. So rev-vdW-DF2 missed our pass mark (0.2 eV and 25%, with differences under 50% off and 85% right in sign). RPBE met it. Trends between faces are barely tested. No measured case had a halogen, a precursor or a large ligand, or was on Mo or a silicide.", "A random 162 steps were searched again on PET-MAD alone, about three times as hard and from another seed. In rev-vdW-DF2 its top was over 0.1 eV lower (about 14% of a typical barrier) in 24, and that much higher in 11. Only 10 of the lower ones were converged saddles that lead to the products, and those were at most 0.5 eV lower.", "As a test of the program alone, VASP made r²SCAN+rVV10 single points on the same structures for 1099 steps of smaller fragments without spin. Its barriers differed from our DFT code's by a mean 0.004 eV (0.6% of their mean size), and by at most 0.03."], "outcome": "The top is a saddle that was converged on DFT's forces, with a negative curvature along its mode. DFT relaxations from its two sides gave the structures before and after it. Those could stop at 0.05 eV/Å, so either may be a shelf and no true minimum.", "top_above_the_reactants_eV": {"rev-vdW-DF2": 0.27, "r²SCAN+rVV10": 0.29, "optB88-vdW": 0.26, "RPBE": 0.18, "range": "0.11 eV, 44% of their mean size (0.03 eV without RPBE)"}, "reaction_energy_eV": {"rev-vdW-DF2": -0.47, "r²SCAN+rVV10": -0.5, "optB88-vdW": -0.52, "RPBE": -0.56, "range": "0.09 eV, 18% of their mean size (0.05 eV without RPBE)", "signs": "agree"}, "rates": {"about": "By transition-state theory, at kT/h over the highest in free energy of the top and the two sides, with no tunnelling, diffusion or count of equivalent paths. Where two fragments meet, a constant is per site, and is to be multiplied by both coverages. The adsorbate's atoms vibrate harmonically on a rigid slab, with imaginary modes and those under 50 cm⁻¹ raised to that, which understates the entropy of what is loosely bound.", "°C": [200, 300, 400], "forward": {"rev-vdW-DF2_zero_point_change_to_the_top_eV": -0.08, "rev-vdW-DF2_prefactor_over_the_top_at_300_°C_per_s": "1.8e+13", "log10_rate_constant_per_s": {"rev-vdW-DF2": [11.1, 11.6, 11.9], "r²SCAN+rVV10": [10.9, 11.4, 11.7], "optB88-vdW": [11.3, 11.7, 12.0], "RPBE": [12.1, 12.4, 12.6], "range": [1.2, 1.0, 0.9], "range_without_RPBE": [0.4, 0.3, 0.3]}}, "backward": {"rev-vdW-DF2_zero_point_change_to_the_top_eV": 0.0, "rev-vdW-DF2_prefactor_over_the_top_at_300_°C_per_s": "7.4e+12", "log10_rate_constant_per_s": {"rev-vdW-DF2": [4.9, 6.3, 7.3], "r²SCAN+rVV10": [4.4, 5.9, 7.0], "optB88-vdW": [4.5, 6.0, 7.1], "RPBE": [5.0, 6.4, 7.4], "range": [0.6, 0.5, 0.4], "range_without_RPBE": [0.5, 0.4, 0.3]}}}, "in_rev-vdW-DF2": {"apart": {"cyclo[CH2CH2CH2CHCH2CH2CHCH]*": "C to 2 Rh; H to 1 Rh (×3); C to 1 Rh (×2)", "cod*": "C to 1 Rh (×4)", "H*": "H to 2 Rh"}, "along_the_path": {"before": {"eV_against_the_top_on_the_structures_mesh": -0.12, "parting_C11–H12_Å": 1.19, "bonded": "C to 1 Rh (×4); H to 1 Rh"}, "top": {"eV_against_the_top_on_the_structures_mesh": 0.0, "parting_C11–H12_Å": 1.51, "bonded": "C to 1 Rh (×4); H to 1 Rh"}, "after": {"eV_against_the_top_on_the_structures_mesh": -0.57, "parting_C11–H12_Å": 2.71, "bonded": "C to 1 Rh (×4); H to 3 Rh"}}, "at_the_top": {"bonds_to_the_slab_Å": {"C1–Rh(s)": [2.15], "C3–Rh(s)": [2.18], "C11–Rh(s)": [2.25], "H12–Rh(s)": [1.66], "C14–Rh(s)": [2.12]}, "own_bonds_Å": {"C1–C3": 1.42, "C3–C5": 1.51, "C5–C8": 1.53, "C8–C11": 1.52, "C11–C14": 1.45, "C14–C16": 1.51, "C1–C19": 1.51, "C16–C19": 1.53}, "bader_charge_e": -0.01, "bader_charges_e": {"C1": -0.09, "C3": -0.09, "C5": 0.05, "C8": 0.06, "C11": -0.07, "C14": -0.09, "C16": 0.04, "C19": 0.06}, "work_function_eV": {"clean": 5.15, "with_it": 4.01}, "d_band_centre_of_the_bonded_atoms_when_clean_eV": -1.6, "largest_move_of_a_slab_atom_Å": 0.13, "wavenumbers_cm-1": "826i 53 64 73 154 177 200 247 275 317 336 364 405 419 487 591 643 652 699 747 794 799 819 845 900 945 975 987 1002 1033 1092 1124 1160 1179 1198 1210 1242 1247 1300 1308 1331 1342 1351 1356 1373 1394 1403 1418 1444 1454 1751 2819 2852 2853 2875 2894 2914 2940 2952 2961 2964 2973 2978", "structure_Å": "C1 0.00 0.00 2.12; H2 -0.73 0.83 2.09; C3 -0.58 -1.29 2.07; H4 -1.67 -1.30 1.95; C5 -0.12 -2.59 2.68; H6 -0.83 -2.81 3.51; H7 -0.29 -3.41 1.95; C8 1.29 -2.74 3.26; H9 1.33 -3.75 3.70; H10 1.44 -2.05 4.10; C11 2.49 -2.61 2.33; H12 2.11 -3.56 1.21; H13 3.29 -3.33 2.60; C14 3.03 -1.36 1.84; H15 4.11 -1.40 1.64; C16 2.64 0.05 2.22; H17 2.80 0.69 1.33; H18 3.41 0.40 2.95; C19 1.28 0.40 2.83; H20 1.27 1.50 2.91; H21 1.23 0.04 3.87; Rh(s) 0.10 -0.69 0.09; Rh(s) 2.27 -2.33 0.11"}}, "run_times": ["a search for a fragment's poses with the learned potential PET-MAD (93 atoms): 643 s on 16 vCPUs (AMD EPYC).", "a search for a step's saddles with the learned potential PET-MAD (93 atoms): 1,459 s on 16 vCPUs (Intel Xeon).", "rev-vdW-DF2 search for a saddle and its ends in our DFT code, with the learned potential PET-MAD choosing the steps (93 atoms): 1,709 s on 16 vCPUs (Intel Xeon).", "rev-vdW-DF2 relaxation of a slab in our DFT code (72 atoms): 34 s on 16 vCPUs (AMD EPYC).", "rev-vdW-DF2 single point on a slab in our DFT code, with a search for lower electronic states, 3 runs (72 to 93 atoms): 25 to 366 s each on 16 vCPUs (AMD EPYC).", "r²SCAN+rVV10 single point on a slab in our DFT code, with a search for lower electronic states, 2 runs (72 to 93 atoms): 122 to 409 s each on 16 vCPUs (AMD EPYC, Intel Xeon).", "optB88-vdW single point on a slab in our DFT code, with a search for lower electronic states, 2 runs (72 to 93 atoms): 38 to 63 s each on 16 vCPUs (AMD EPYC).", "RPBE single point on a slab in our DFT code, with a search for lower electronic states, 2 runs (72 to 93 atoms): 29 to 41 s each on 16 vCPUs (AMD EPYC).", "searches for saddles and their ends with a learned potential, and not DFT (93 atoms): 19 s on one shared H100.", "rev-vdW-DF2 force constants of an adsorbate by finite differences in our DFT code, 4 runs (93 atoms): 600 to 1,822 s each on 16 vCPUs (AMD EPYC, Intel Xeon)."]}